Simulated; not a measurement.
{"formula": "La18Ni12O41", "space_group": "Cm", "property": "band gap", "method": {"name": "HSE06, without phonons or spin–orbit coupling", "program": "dft", "known_error": "In our tests on 44 magnetic insulators of 3d metals, HSE06 missed the measured gap, mostly an edge of absorption, by 0.7 eV on average, and was usually too wide."}, "notes": ["The remaining notes are on the crystal's structure and ground state.", "r²SCAN+U can choose the wrong magnetic order, or give one to a crystal that really has none."], "values": {"band_gap_eV": 1.47, "gap_type": null, "least_direct_gap_eV": null, "sizes_of_the_largest_moments_within_atomic_spheres_μB": {"Ni": 1.64, "O": 0.12}}, "structure": {"cell": {"a": 12.251, "b": 20.185, "c": 7.794, "beta": 107.66}, "sites": [["La", "2a", 0, 0, 0], ["La", "2a", -0.0031, 0, 0.5209], ["La", "2a", 0.3194, 0, 0.1727], ["La", "2a", 0.318, 0, 0.6722], ["La", "2a", 0.6412, 0, 0.3472], ["La", "2a", 0.6442, 0, 0.8261], ["La", "4b", 0.1455, 0.3193, 0.3294], ["La", "4b", 0.1494, 0.319, 0.8408], ["La", "4b", 0.3108, 0.1802, 0.6582], ["La", "4b", 0.3203, 0.1796, 0.1773], ["La", "4b", 0.4781, 0.3222, -0.0086], ["La", "4b", 0.4856, 0.3227, 0.5083], ["Ni", "4b", 0.1486, 0.0966, 0.3328], ["Ni", "4b", 0.1528, 0.0988, 0.8383], ["Ni", "4b", 0.3137, 0.4, 0.1667], ["Ni", "4b", 0.3125, 0.4046, 0.6674], ["Ni", "4b", 0.4834, 0.0995, 0.5035], ["Ni", "4b", 0.4842, 0.0978, 0.001], ["O", "2a", 0.1472, 0, 0.2785], ["O", "2a", 0.1742, 0, 0.8906], ["O", "2a", 0.4554, 0, 0.9659], ["O", "2a", 0.5027, 0, 0.5323], ["O", "2a", 0.7754, 0, 0.6378], ["O", "4b", 0.0101, 0.2941, 0.0319], ["O", "4b", 0.1297, 0.2054, 0.7909], ["O", "4b", 0.1465, 0.1157, 0.0859], ["O", "4b", 0.1443, 0.3877, 0.5832], ["O", "4b", 0.1527, 0.0819, 0.5848], ["O", "4b", 0.1551, 0.418, 0.0879], ["O", "4b", 0.154, 0.2038, 0.3754], ["O", "4b", 0.3035, 0.2982, 0.1445], ["O", "4b", 0.321, 0.0917, 0.4204], ["O", "4b", 0.3116, 0.4046, 0.4063], ["O", "4b", 0.3167, 0.4141, 0.9296], ["O", "4b", 0.3203, 0.1154, 0.9209], ["O", "4b", 0.3329, 0.2984, 0.6928], ["O", "4b", 0.4626, 0.2084, 0.4705], ["O", "4b", 0.4745, 0.4072, 0.2505], ["O", "4b", 0.4847, 0.0923, 0.2583], ["O", "4b", 0.4808, 0.4155, 0.7484], ["O", "4b", 0.4836, 0.1069, 0.7469]], "relaxed_in": "r²SCAN+U (U = 2.4 eV on Ni)", "starting_structure": "a calculated one from the Materials Project"}, "ground_state": {"method": "r²SCAN+U", "program": "dft", "energy_above_hull_meV_per_atom": 17, "band_gap_eV": 0.61, "magnetic_order": "antiferromagnetic"}, "notes_on_the_results": {"notes": ["Whether the gap is direct is left open, since the calculated cell, of 142 atoms, is nearly 6 copies of a smaller one, whose bands it folds together.", "The remaining notes are on the crystal's structure and ground state.", "Against the structure on which the magnetic orders were first compared, the lowest one's relaxation shifts atoms by up to 0.09 Å."]}, "run_times": {"this_property": ["HSE06 single point with band energies (142 atoms, 3 k-points, bands at 3 k-points, spin-polarised): 20 min on 32 vCPUs (Intel Xeon)."]}}